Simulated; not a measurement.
{"step": "Ta(HN(CH3)2)(N(CH3)2)3N* → Ta(N(CH3)2)3N* + HN(CH3)2*", "face": "ε-TaN(10-11)", "about": "Part of a network of reactions for the thermal atomic layer deposition of TaN on itself. The slab was cut from the crystal at rev-vdW-DF2's lattice (a = 5.210, c = 2.913 Å), and is 9.2 Å thick, with its lowest 58% of atoms held and N outermost. In rev-vdW-DF2 it had the lowest surface energy of 12 endings with the film's own formula, of 4 low-index faces that aren't polar, each in its smallest cell. In rev-vdW-DF2's tests of this slab with Cl, CO and an adatom, a finer k-mesh than the energies' moved an energy of adsorption by up to 0.02 eV (0.7%), a wider cell (where the site was the same) by 0.006 eV (0.3%), and more held layers by 0.03 eV (1.1%), where the percentages are of those energies' mean size. Vibrations are taken on a rigid slab, so by the reduced mass the stretch of a bond to one of its N, other than H's, can be a quarter or more too low. The film is taken to be this form of the crystal, though it may grow in another, or be amorphous.", "method": "Plane-wave PAW DFT in our DFT code. rev-vdW-DF2 made the structures and vibrations, from starts that learned potentials proposed, and r²SCAN+rVV10, optB88-vdW and RPBE are single points on those structures. optB88-vdW is close kin to rev-vdW-DF2, so their agreement shows little, and RPBE has no dispersion, so it binds large fragments too weakly. A star marks what is adsorbed. Each fragment is alone in its cell on a clean face, where a film that grows is crowded and rough. Energies are electronic, with no zero-point energy unless they say so. The slab is Ta84N84, with its lowest 98 atoms held, in a cell of 1.96 nm² by 27.5 Å, with a dipole correction. Its k-mesh is 2×2 shifted for structures and 2×2 shifted for energies, which are extrapolated from a Gaussian smearing of 0.2 eV. Each energy had a search for lower electronic states. rev-vdW-DF2's also tested for a magnet, and the other methods have spin only where it found one. Wavenumbers are with the slab held still, so by the reduced mass the stretch of a bond to one of its atoms is too low, by up to about half where that atom is much the lighter. Reactants and products are each at their lowest found, and apart, from runs that aren't among those timed here. Atoms count as bonded within 1.22 times the sum of their covalent radii plus 0.1 Å, and hollows of different stacking aren't told apart.", "search": "The learned potential PET-MAD began 18 scans and 40 guesses with the bonds half made, and refined the lowest, which it also tried at 24 other places. Another learned potential climbed from 32 copies of the lowest tops. DFT tried 4 of the lowest paths, and a lower one may exist. Moves between sites and conformers are taken to be faster than the step. One calculator jumped between all these structures, which is the likely cause of any warning on its trajectory's energy.", "known_errors": ["Against 15 barriers of small molecules on Ru, Rh, Ir and NiAl, derived from measurements (three are those of functionals that match molecular beams, one of them RPBE), the mean absolute error was 0.41 eV (46% of the mean size) in rev-vdW-DF2, 0.50 (55%) in r²SCAN+rVV10, 0.35 (39%) in optB88-vdW and 0.16 (18%) in RPBE. On average rev-vdW-DF2 put the 7 from the gas 0.56 eV (77%) too low, the 5 splittings on the surface 0.29 eV (31%) too low and the 3 recombinations 0.28 eV (22%) too high. In rev-vdW-DF2, 29 differences between them of over 0.2 eV (0.87 on average) were 58% off, and 86% had the right sign. So rev-vdW-DF2 missed our pass mark (0.2 eV and 25%, with differences under 50% off and 85% right in sign). RPBE met it. Trends between faces are barely tested. No measured case had a halogen, a precursor or a large ligand, or was on Mo or a silicide.", "In all 26 whole reactions that were checked against tabulated enthalpies (of metal halides, carbonyls and RuO₄), all four methods put the way from the gaseous precursor to the film too far uphill, by a mean 1.6 to 1.9 eV a molecule (47% to 57% of the mean size). Their spread doesn't show this error, and how it's shared among the steps is unknown.", "A random 162 steps were searched again on PET-MAD alone, about three times as hard and from another seed. In rev-vdW-DF2 its top was over 0.1 eV lower (about 14% of a typical barrier) in 24, and that much higher in 11. Only 10 of the lower ones were converged saddles that lead to the products, and those were at most 0.5 eV lower.", "As a test of the program alone, VASP made r²SCAN+rVV10 single points on the same structures for 1099 steps of smaller fragments without spin. Its barriers differed from our DFT code's by a mean 0.004 eV (0.6% of their mean size), and by at most 0.03."], "outcome": "The top is a saddle that was converged on DFT's forces, with a negative curvature along its mode. DFT relaxations from its two sides gave the structures before and after it. Those could stop at 0.05 eV/Å, so either may be a shelf and no true minimum.", "top_above_the_reactants_eV": {"rev-vdW-DF2": 0.22, "r²SCAN+rVV10": 0.24, "optB88-vdW": 0.2, "RPBE": -0.03, "range": "0.27 eV, 157% of their mean size (0.04 eV without RPBE)"}, "reaction_energy_eV": {"rev-vdW-DF2": -1.6, "r²SCAN+rVV10": -1.6, "optB88-vdW": -1.61, "RPBE": -2.27, "range": "0.67 eV, 38% of their mean size (0.01 eV without RPBE)", "signs": "agree"}, "rates": {"about": "By transition-state theory, at kT/h over the highest in free energy of the top and the two sides, with no tunnelling, diffusion or count of equivalent paths. Where two fragments meet, a constant is per site, and is to be multiplied by both coverages. The adsorbate's atoms vibrate harmonically on a rigid slab, with imaginary modes and those under 50 cm⁻¹ raised to that, which understates the entropy of what is loosely bound.", "°C": [200, 300, 400], "forward": {"rev-vdW-DF2_zero_point_change_to_the_top_eV": -0.07, "rev-vdW-DF2_prefactor_over_the_top_at_300_°C_per_s": "3.2e+13", "log10_rate_constant_per_s": {"rev-vdW-DF2": [11.8, 12.2, 12.4], "r²SCAN+rVV10": [11.6, 12.0, 12.3], "optB88-vdW": [12.0, 12.3, 12.5], "RPBE": [13.0, 13.1, 13.1], "range": [1.4, 1.1, 0.8], "range_without_RPBE": [0.4, 0.3, 0.2]}}, "backward": {"rev-vdW-DF2_zero_point_change_to_the_top_eV": 0.04, "rev-vdW-DF2_prefactor_over_the_top_at_300_°C_per_s": "1.1e+11", "log10_rate_constant_per_s": {"rev-vdW-DF2": [-8.7, -5.3, -2.9], "r²SCAN+rVV10": [-9.0, -5.5, -3.1], "optB88-vdW": [-8.7, -5.3, -2.9], "RPBE": [-14.7, -10.3, -7.2], "range": [6.0, 5.0, 4.3], "range_without_RPBE": [0.3, 0.2, 0.2]}}}, "in_rev-vdW-DF2": {"apart": {"Ta(HN(CH3)2)(N(CH3)2)3N*": "Ta to 1 N and 3 Ta; N to 1 Ta (×2); N to 2 Ta", "Ta(N(CH3)2)3N*": "Ta to 1 N and 2 Ta; H to 1 Ta; N to 1 Ta; N to 2 Ta", "HN(CH3)2*": "N to 1 Ta"}, "along_the_path": {"before": {"eV_against_the_top_on_the_structures_mesh": -0.22, "parting_Ta1–N6_Å": 2.41, "bonded": "Ta to 1 N and 3 Ta; N to 1 Ta (×2); N to 2 Ta"}, "top": {"eV_against_the_top_on_the_structures_mesh": 0.0, "parting_Ta1–N6_Å": 3.2, "bonded": "Ta to 1 N and 3 Ta; N to 1 Ta (×2); N to 2 Ta"}, "after": {"eV_against_the_top_on_the_structures_mesh": -1.36, "parting_Ta1–N6_Å": 4.38, "bonded": "Ta to 1 N and 3 Ta; N to 1 Ta (×3); N to 2 Ta"}}, "at_the_top": {"bonds_to_the_slab_Å": {"Ta1–N(s)": [2.16], "Ta1–Ta(s)": [2.95, 2.98, 3.45], "N25–Ta(s)": [2.19], "N34–Ta(s)": [2.29], "N39–Ta(s)": [2.05, 2.17]}, "own_bonds_Å": {"C2–N6": 1.46, "N6–C8": 1.46, "Ta1–N16": 2.02, "C12–N16": 1.45, "N16–C17": 1.46, "Ta1–N25": 2.39, "C21–N25": 1.48, "N25–C26": 1.47, "Ta1–N34": 2.21, "C30–N34": 1.48, "N34–C35": 1.49, "Ta1–N39": 1.89}, "bader_charge_e": -0.91, "bader_charges_e": {"Ta1": 2.2, "C2": 0.32, "N6": -1.02, "C8": 0.34, "C12": 0.35, "N16": -1.14, "C17": 0.33, "C21": 0.29, "N25": -1.19, "C26": 0.3, "C30": 0.29, "N34": -1.15, "C35": 0.3, "N39": -1.46}, "work_function_eV": {"clean": 4.27, "with_it": 3.56}, "d_band_centre_of_the_bonded_atoms_when_clean_eV": 0.9, "largest_move_of_a_slab_atom_Å": 0.23, "wavenumbers_cm-1": "72i 48 60 76 85 87 98 106 109 129 133 150 152 163 170 182 204 206 217 226 237 246 252 260 265 275 279 282 289 291 304 341 359 377 390 428 449 474 503 528 530 749 805 885 889 906 945 991 994 1016 1038 1057 1060 1064 1071 1073 1080 1111 1113 1121 1121 1130 1139 1175 1189 1210 1232 1362 1378 1380 1383 1389 1393 1404 1406 1408 1413 1415 1418 1420 1423 1427 1431 1434 1435 1440 1445 1450 1452 1455 1468 1469 2843 2854 2860 2866 2868 2881 2884 2893 2899 2902 2909 2933 2947 2950 2958 2960 2989 2992 3014 3025 3026 3050 3065 3093 3260", "structure_Å": "Ta1 0.00 0.00 1.57; C2 1.32 3.82 2.53; H3 2.01 4.66 2.31; H4 0.38 3.97 1.99; H5 1.10 3.86 3.61; N6 1.88 2.51 2.21; H7 1.95 2.34 1.20; C8 3.11 2.21 2.94; H9 3.86 3.02 2.88; H10 3.57 1.30 2.53; H11 2.87 2.04 4.00; C12 0.14 -0.71 4.66; H13 -0.77 -0.81 5.28; H14 0.41 -1.70 4.28; H15 0.96 -0.37 5.33; N16 -0.06 0.23 3.57; C17 -0.51 1.52 4.10; H18 0.28 1.97 4.74; H19 -0.75 2.22 3.30; H20 -1.41 1.39 4.73; C21 2.51 -1.65 2.35; H22 3.33 -2.33 2.04; H23 2.42 -1.70 3.45; H24 2.81 -0.63 2.08; N25 1.24 -2.04 1.70; C26 0.95 -3.40 2.20; H27 0.13 -3.87 1.67; H28 0.73 -3.40 3.28; H29 1.85 -4.04 2.05; C30 -2.06 -2.34 2.26; H31 -1.50 -3.11 1.73; H32 -1.69 -2.26 3.30; H33 -3.11 -2.66 2.29; N34 -1.96 -1.04 1.57; C35 -2.98 -0.19 2.23; H36 -3.98 -0.61 2.07; H37 -2.77 -0.12 3.31; H38 -2.97 0.84 1.84; N39 -0.94 1.33 0.59; Ta(s) 0.19 1.00 -1.23; Ta(s) -2.21 -1.41 -0.68; Ta(s) 1.14 -1.79 -0.48; N(s) 1.61 0.16 0.14; Ta(s) -2.53 2.02 -0.50"}}, "notes": ["Whatever has over nine atoms other than H is in a wider cell than the rest. Each energy is taken against its own cell's clean slab."], "run_times": ["a search for a fragment's poses with the learned potential PET-MAD (207 atoms): 2,615 s on 16 vCPUs (AMD EPYC).", "a search for a step's saddles with the learned potential PET-MAD (207 atoms): 4,377 s on 16 vCPUs (AMD EPYC).", "rev-vdW-DF2 search for a saddle and its ends in our DFT code, with the learned potential PET-MAD choosing the steps, 2 runs (207 atoms): 5,003 to 11,982 s each on 16 vCPUs (AMD EPYC, Intel Xeon).", "rev-vdW-DF2 relaxation of a slab in our DFT code (168 atoms): 202 s on 16 vCPUs (Intel Xeon).", "a run of our DFT code that needed more memory, 2 runs (168 to 207 atoms): 312 to 411 s each on 16 vCPUs (AMD EPYC).", "rev-vdW-DF2 single point on a slab in our DFT code, with a search for lower electronic states, 2 runs (168 to 207 atoms): 684 to 890 s each on 32 vCPUs (AMD EPYC).", "r²SCAN+rVV10 single point on a slab in our DFT code, with a search for lower electronic states, 2 runs (168 to 207 atoms): 518 to 1,000 s each on 16 vCPUs (AMD EPYC, Intel Xeon).", "optB88-vdW single point on a slab in our DFT code, with a search for lower electronic states, 2 runs (168 to 207 atoms): 496 to 523 s each on 16 vCPUs (Intel Xeon).", "RPBE single point on a slab in our DFT code, with a search for lower electronic states, 2 runs (168 to 207 atoms): 431 to 546 s each on 16 vCPUs (Intel Xeon).", "rev-vdW-DF2 single point on a slab in our DFT code, with a search for lower electronic states (168 atoms): 192 s on 16 vCPUs (AMD EPYC).", "searches for saddles and their ends with a learned potential, and not DFT (207 atoms): 42 s on one shared H100.", "rev-vdW-DF2 force constants of an adsorbate by finite differences in our DFT code, 7 runs (207 atoms): 2,779 to 12,831 s each on 16 vCPUs (AMD EPYC, Intel Xeon)."]}